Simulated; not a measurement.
{"formula": "NaHf2VF11", "space_group": "C2/m", "property": "electric field gradients and quadrupole couplings", "method": {"name": "r²SCAN+U (U = 1 eV on V)", "program": "dft", "known_error": "In our tests on 74 crystals, none a known magnet or with a U, 83 quadrupole couplings lay typically 10% from the measured ones, but small ones can be far off, and in four salts with nearly degenerate d orbitals Fe's Mössbauer splittings were mostly 1.6 to 3 times too large."}, "notes": ["The gradients are for atoms at rest. Vzz is the tensor's principal value of largest size. A coupling is the size of eQVzz/h, for the isotope's tabulated quadrupole moment Q (Stone, IAEA, INDC(NDS)-0833, 2021). A site's number counts its element's sites in the structure's order.", "Spin–orbit coupling is left out, which can move the gradients at and beside Hf. In our tests it moved some heavy elements' by next to nothing, and Bi's in Bi₂Se₃ by over half.", "The gradients are those of the magnetic state, whose order, uneven filling of the orbitals or slight distortion can give a site a gradient or an asymmetry that the structure's symmetry forbids. Where it makes a site's atoms differ, the largest is given. An NQR line leaves out the hyperfine field of that order, which would split it.", "The remaining notes are on the crystal's structure and ground state.", "In our tests on five chlorides and bromides, the gap in r²SCAN with a U was up to 1.5 eV too narrow. We have tested no fluoride, whose gap may be several eV too narrow.", "r²SCAN+U can choose the wrong magnetic order, or give one to a crystal that really has none."], "caution": "Some of these results are doubtful; see the notes after them.", "structure": {"cell": {"a": 9.158, "b": 6.755, "c": 7.754, "beta": 116.2}, "sites": [["Na", "2a", 0, 0, 0], ["Hf", "4i", 0.4967, 0, 0.7664], ["V", "2c", 0, 0, 0.5], ["F", "2d", 0, 0.5, 0.5], ["F", "4g", 0, 0.3303, 0], ["F", "4i", 0.2523, 0, 0.649], ["F", "4i", 0.2661, 0, 0.1072], ["F", "8j", 0.0127, 0.2078, 0.3072]], "relaxed_in": "r²SCAN+U (U = 1 eV on V)", "starting_structure": "a measured one from the Crystallography Open Database"}, "values": {"sites": {"Na": {"Vzz_1e21_V_per_m2": 1.75, "asymmetry": 0.3, "Vzz_axis": "at 89° to its shortest bond (to F)", "isotope": "23Na", "quadrupole_coupling_size_MHz": 4.4, "highest_NQR_line_MHz": 2.23}, "Hf": {"Vzz_1e21_V_per_m2": 16.6, "asymmetry": 0.84, "isotope": "177Hf", "quadrupole_coupling_size_MHz": 1351, "highest_NQR_line_MHz": 268}, "V": {"Vzz_1e21_V_per_m2": 0.42, "asymmetry": 0.2, "isotope": "51V", "quadrupole_coupling_size_MHz": 0.53, "highest_NQR_line_MHz": 0.113}, "F1": {"Vzz_1e21_V_per_m2": 9.86, "asymmetry": 0.56}, "F2": {"Vzz_1e21_V_per_m2": 5.41, "asymmetry": 0.26}, "F3": {"Vzz_1e21_V_per_m2": 6.66, "asymmetry": 0.14}, "F4": {"Vzz_1e21_V_per_m2": 3.1, "asymmetry": 0.18}, "F5": {"Vzz_1e21_V_per_m2": 7.55, "asymmetry": 0.08}}}, "ground_state": {"method": "r²SCAN+U", "program": "dft", "energy_above_hull_meV_per_atom": 0, "magnetic_order": "antiferromagnetic"}, "notes_on_the_results": {"notes": ["Where the asymmetry is near 1, Vzz's sign and axis say little."]}, "run_times": {"this_property": ["r²SCAN+U single point with electric field gradients (30 atoms, 96 k-points, spin-polarised): 35 s on 16 vCPUs (AMD EPYC)."]}}